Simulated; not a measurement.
{"step": "CH3C(CH)NH2* → CH3C(C)NH2* + H*", "face": "Rh(111)", "about": "Part of a network of reactions for the thermal atomic layer deposition of Rh on itself. The slab was cut from the crystal at rev-vdW-DF2's lattice (a = 3.811 Å), and is 6.6 Å thick, with its lowest 50% of atoms held. In rev-vdW-DF2's tests of this slab with Cl, CO and an adatom, a finer k-mesh than the energies' moved an energy of adsorption by up to 0.01 eV (0.6%), a wider cell (where the site was the same) by 0.04 eV (2.1%), and more held layers by 0.06 eV (3.0%), where the percentages are of those energies' mean size. The clean slab has no moment in rev-vdW-DF2, but r²SCAN+rVV10 has a magnetic state that is 3 meV an atom lower, which isn't used.", "method": "Plane-wave PAW DFT in our DFT code. rev-vdW-DF2 made the structures and vibrations, from starts that learned potentials proposed, and r²SCAN+rVV10, optB88-vdW and RPBE are single points on those structures. optB88-vdW is close kin to rev-vdW-DF2, so their agreement shows little, and RPBE has no dispersion, so it binds large fragments too weakly. A star marks what is adsorbed. Each fragment is alone in its cell on a clean face, where a film that grows is crowded and rough. Energies are electronic, with no zero-point energy unless they say so. The slab is Rh64, with its lowest 32 atoms held, in a cell of 1.01 nm² by 25 Å, with a dipole correction. Its k-mesh is 2×2 shifted for structures and 3×3 shifted for energies, which are extrapolated from a Gaussian smearing of 0.2 eV. Each energy had a search for lower electronic states. rev-vdW-DF2's also tested for a magnet, and the other methods have spin only where it found one. Wavenumbers are with the slab held still, so by the reduced mass the stretch of a bond to one of its atoms is too low, by up to about half where that atom is much the lighter. Reactants and products are each at their lowest found, and apart, from runs that aren't among those timed here. Atoms count as bonded within 1.22 times the sum of their covalent radii plus 0.1 Å, and hollows of different stacking aren't told apart.", "search": "The learned potential PET-MAD began 18 scans and 40 guesses with the bonds half made, and refined the lowest, which it also tried at 24 other places. Another learned potential climbed from 32 copies of the lowest tops. DFT tried 2 of the lowest paths, and a lower one may exist. Moves between sites and conformers are taken to be faster than the step. One calculator jumped between all these structures, which is the likely cause of any warning on its trajectory's energy.", "known_errors": ["Against 15 barriers of small molecules on Ru, Rh, Ir and NiAl, derived from measurements (three are those of functionals that match molecular beams, one of them RPBE), the mean absolute error was 0.41 eV (46% of the mean size) in rev-vdW-DF2, 0.50 (55%) in r²SCAN+rVV10, 0.35 (39%) in optB88-vdW and 0.16 (18%) in RPBE. On average rev-vdW-DF2 put the 7 from the gas 0.56 eV (77%) too low, the 5 splittings on the surface 0.29 eV (31%) too low and the 3 recombinations 0.28 eV (22%) too high. In rev-vdW-DF2, 29 differences between them of over 0.2 eV (0.87 on average) were 58% off, and 86% had the right sign. So rev-vdW-DF2 missed our pass mark (0.2 eV and 25%, with differences under 50% off and 85% right in sign). RPBE met it. Trends between faces are barely tested. No measured case had a halogen, a precursor or a large ligand, or was on Mo or a silicide.", "A random 162 steps were searched again on PET-MAD alone, about three times as hard and from another seed. In rev-vdW-DF2 its top was over 0.1 eV lower (about 14% of a typical barrier) in 24, and that much higher in 11. Only 10 of the lower ones were converged saddles that lead to the products, and those were at most 0.5 eV lower.", "As a test of the program alone, VASP made r²SCAN+rVV10 single points on the same structures for 1099 steps of smaller fragments without spin. Its barriers differed from our DFT code's by a mean 0.004 eV (0.6% of their mean size), and by at most 0.03."], "outcome": "The top is a saddle that was converged on DFT's forces, with a negative curvature along its mode. DFT relaxations from its two sides gave the structures before and after it. Those could stop at 0.05 eV/Å, so either may be a shelf and no true minimum.", "top_above_the_reactants_eV": {"rev-vdW-DF2": 0.41, "r²SCAN+rVV10": 0.39, "optB88-vdW": 0.47, "RPBE": 0.45, "range": "0.08 eV, 19% of their mean size (0.08 eV without RPBE)"}, "reaction_energy_eV": {"rev-vdW-DF2": -0.17, "r²SCAN+rVV10": -0.23, "optB88-vdW": -0.11, "RPBE": -0.14, "range": "0.12 eV, 74% of their mean size (0.12 eV without RPBE)", "signs": "agree"}, "rates": {"about": "By transition-state theory, at kT/h over the highest in free energy of the top and the two sides, with no tunnelling, diffusion or count of equivalent paths. Where two fragments meet, a constant is per site, and is to be multiplied by both coverages. The adsorbate's atoms vibrate harmonically on a rigid slab, with imaginary modes and those under 50 cm⁻¹ raised to that, which understates the entropy of what is loosely bound.", "°C": [200, 300, 400], "forward": {"rev-vdW-DF2_zero_point_change_to_the_top_eV": -0.13, "rev-vdW-DF2_prefactor_over_the_top_at_300_°C_per_s": "7.9e+12", "log10_rate_constant_per_s": {"rev-vdW-DF2": [9.9, 10.4, 10.9], "r²SCAN+rVV10": [10.0, 10.6, 11.0], "optB88-vdW": [9.2, 9.9, 10.4], "RPBE": [9.4, 10.0, 10.5], "range": [0.8, 0.7, 0.6], "range_without_RPBE": [0.8, 0.7, 0.6]}}, "backward": {"rev-vdW-DF2_zero_point_change_to_the_top_eV": -0.02, "rev-vdW-DF2_prefactor_over_the_top_at_300_°C_per_s": "1.1e+13", "log10_rate_constant_per_s": {"rev-vdW-DF2": [7.0, 8.1, 8.9], "r²SCAN+rVV10": [6.5, 7.7, 8.5], "optB88-vdW": [6.9, 8.1, 8.8], "RPBE": [6.9, 8.0, 8.8], "range": [0.5, 0.4, 0.4], "range_without_RPBE": [0.5, 0.4, 0.4]}}}, "in_rev-vdW-DF2": {"apart": {"CH3C(CH)NH2*": "C to 3 Rh; C to 1 Rh; N to 1 Rh", "CH3C(C)NH2*": "C to 3 Rh; C to 1 Rh; N to 1 Rh", "H*": "H to 3 Rh"}, "along_the_path": {"before": {"eV_against_the_top_on_the_structures_mesh": -0.35, "parting_C1–H2_Å": 1.11, "bonded": "C to 3 Rh; C to 1 Rh; N to 1 Rh"}, "top": {"eV_against_the_top_on_the_structures_mesh": 0.0, "parting_C1–H2_Å": 1.56, "bonded": "C to 3 Rh; H to 1 Rh; C to 1 Rh; N to 1 Rh"}, "after": {"eV_against_the_top_on_the_structures_mesh": -0.62, "parting_C1–H2_Å": 3.29, "bonded": "C to 3 Rh; H to 3 Rh; C to 1 Rh; N to 1 Rh"}}, "at_the_top": {"bonds_to_the_slab_Å": {"C1–Rh(s)": [1.96, 2.01, 2.06], "H2–Rh(s)": [1.64], "C3–Rh(s)": [2.15], "N8–Rh(s)": [2.18]}, "own_bonds_Å": {"C1–C3": 1.43, "C3–C4": 1.5, "C3–N8": 1.47}, "bader_charge_e": -0.17, "bader_charges_e": {"C1": -0.32, "C3": 0.23, "C4": 0.03, "N8": -0.96}, "work_function_eV": {"clean": 5.43, "with_it": 4.28}, "d_band_centre_of_the_bonded_atoms_when_clean_eV": -1.77, "largest_move_of_a_slab_atom_Å": 0.18, "wavenumbers_cm-1": "797i 135 138 200 226 295 333 380 405 494 522 571 635 816 941 964 1010 1103 1145 1342 1354 1421 1427 1542 1811 2904 2975 3026 3301 3406", "structure_Å": "C1 0.00 0.00 1.28; H2 -1.26 -0.76 1.81; C3 1.16 -0.25 2.07; C4 1.26 -1.25 3.19; H5 1.01 -0.78 4.16; H6 2.29 -1.66 3.26; H7 0.58 -2.09 3.02; N8 2.08 0.90 2.15; H9 2.92 0.67 2.70; H10 1.62 1.74 2.54; Rh(s) -1.42 -0.92 0.18; Rh(s) 1.35 -0.95 0.05; Rh(s) -0.10 1.51 0.03; Rh(s) 2.64 1.41 0.11"}}, "run_times": ["a search for a fragment's poses with the learned potential PET-MAD (74 atoms): 393 s on 16 vCPUs (AMD EPYC).", "a search for a step's saddles with the learned potential PET-MAD (74 atoms): 872 s on 16 vCPUs (AMD EPYC).", "rev-vdW-DF2 search for a saddle and its ends in our DFT code, with the learned potential PET-MAD choosing the steps (74 atoms): 797 s on 16 vCPUs (AMD EPYC).", "rev-vdW-DF2 relaxation of a slab in our DFT code (64 atoms): 27 s on 16 vCPUs (AMD EPYC).", "rev-vdW-DF2 single point on a slab in our DFT code, with a search for lower electronic states, 3 runs (64 to 74 atoms): 18 to 386 s each on 16 vCPUs (AMD EPYC).", "r²SCAN+rVV10 single point on a slab in our DFT code, with a search for lower electronic states, 2 runs (64 to 74 atoms): 101 to 304 s each on 16 vCPUs (AMD EPYC).", "optB88-vdW single point on a slab in our DFT code, with a search for lower electronic states, 2 runs (64 to 74 atoms): 40 to 79 s each on 16 vCPUs (AMD EPYC).", "RPBE single point on a slab in our DFT code, with a search for lower electronic states, 2 runs (64 to 74 atoms): 29 to 36 s each on 16 vCPUs (AMD EPYC).", "searches for saddles and their ends with a learned potential, and not DFT (74 atoms): 6 s on one shared H100.", "rev-vdW-DF2 force constants of an adsorbate by finite differences in our DFT code, 2 runs (74 atoms): 516 to 734 s each on 16 vCPUs (AMD EPYC)."]}